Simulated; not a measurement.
{"formula": "TiRh2Zn", "space_group": "P4/mmm", "property": "optical response and colour of a metal", "method": {"name": "r²SCAN", "program": "dft", "known_error": "In our tests on 21 metals, its reflectance near 633 nm missed the measured one by 4 percentage points in the median, but by 19 to 28 in copper, TiN and AuAl₂, and in an earlier test by 38 in VN."}, "notes": ["The spectrum is that of independent particles, without local fields or spin–orbit coupling. The free electrons' damping isn't calculated, but taken as 0.1 eV. The transitions between bands are smeared by 0.1 eV, and their lifetimes, which would smooth peaks and dips, are left out.", "A reflectance is a flat surface's at normal incidence, and the colour is that of its mirror reflection in daylight. They and ε are means over polarisations. The film is free-standing and has that mean ε, and the sunlight is AM1.5G. The sphere is far smaller than the wavelength, and a value for a range is a mean over photon energy.", "The lowest plasmon is taken as the first energy at which ε₁ rises through zero with an ε₂ under 2, or under 5 if that zero is sharp. The strongest peak of energy loss can lie far higher. Over 8 eV ε₁ often grazes zero, so the plasmon can be many eV wide, and another zero could have counted. Its energy hasn't been tested against measurement."], "structure": {"cell": {"a": 4.14, "c": 3.22}, "sites": [["Ti", "1a", 0, 0, 0], ["Rh", "2e", 0, 0.5, 0.5], ["Zn", "1c", 0.5, 0.5, 0]], "relaxed_in": "r²SCAN", "starting_structure": "a calculated one from the Open Quantum Materials Database"}, "values": {"unscreened_plasma_energy_of_free_electrons_eV": 2.57, "least_unscreened_plasma_energy_over_polarisations_eV": 2.36, "polarisation_of_plasmon_and_onset": "along c", "lowest_plasmon_eV": 13.78, "interband_onset_eV": null, "reflectance_percent": {"450 nm": 62, "550 nm": 56, "633 nm": 55, "650 nm": 55}, "permittivity_at_633_nm": {"ε1": 14, "ε2": 29}, "interband_ε2": {"0.5 eV": 23, "0.75 eV": 37, "1 eV": 38, "1.25 eV": 33, "1.5 eV": 29, "2 eV": 28, "3 eV": 30, "5 eV": 10}, "colour_CIELAB": {"L*": 80, "a*": 0, "b*": -5, "C*": 5}, "sunlight_absorbed_by_an_opaque_piece_percent": 42, "daylight_through_a_10_nm_film_percent": 13, "width_of_hyperbolic_range_eV": 0.0, "absorption_of_a_small_sphere_in_water_um2_per_um3": {"400 to 700 nm": 7.2, "700 to 1350 nm": 3.1}, "mean_interband_ε2_from_800_to_2500_nm": 34}, "ground_state": {"method": "r²SCAN", "program": "dft", "energy_above_hull_meV_per_atom": 51, "magnetic_order": "none"}, "notes_on_the_results": {"notes": ["The free electrons' plasma energy is 2.57 eV (2.4 across c and 2.9 along c). The plasmon is given for light polarised along c, where the crystal conducts best. That polarisation's ε₁ first rises through zero at 0.38 eV, but with an ε₂ of 17 that is too damped to count as a plasmon. The lowest zero that is sharp, or has little loss, is the plasmon at 13.78 eV.", "Up to 8 eV, the mean ε₂ of the transitions between bands has local peaks of 40 at 0.9 eV and 35 at 2.6 eV. For light polarised along c, the ε₂ of the transitions between bands is already over 1 at 0.3 eV, the lowest energy that is looked at, so no onset is given. A clear window, in which it stays under 1 just above the plasmon, is looked for only where the plasmon lies under 5 eV.", "At 633 nm, depending on the polarisation, it reflects 58% across c and 49% along c, a contrast of 9 points.", "The absorption of a small sphere of it in water has no strong, clear peak between 0.5 and 5 eV, but rises to 52 μm² per μm³ by 5 eV. The sphere's plasmon needs ε₁ near −3.5 and a small ε₂.", "From 2.66 eV to 2.92 eV, ε₁ is negative for one polarisation and positive for another, and that is the widest of several such stretches. But to count as hyperbolic it has to be larger in size than ε₂ in both, and no such range is 0.05 eV wide. Within that stretch it comes nearest at 2.81 eV, where ε is −2.8 + 29i across c and 3.6 + 40i along c.", "The remaining notes are on the crystal's structure and ground state.", "The crystal lies 51 meV per atom above another structure of this formula, one from the Materials Project in space group Fm-3m."]}, "run_times": {"this_property": ["r²SCAN single point with independent-particle optics (4 atoms, 1,134 k-points, 567-point k-mesh for the optics, 64 bands, k·p interpolation between the k-points): 61 s on 4 vCPUs (Intel Xeon)."]}}